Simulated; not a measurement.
{"material": "amorphous Sb₁₆Te₇₀Se₁₄", "family": "selector and phase-change alloys", "design": {"base": "Te", "second": "Sb", "second_percent": 16, "third": "Se", "third_percent": 14, "fourth": null, "fourth_percent": 0}, "nominal_atomic_percent": {"Sb": 16.0, "Se": 14.0, "Te": 70.0}, "method": "One cell of this glass. A learned potential (a NEP) made a melt of about 100 atoms at 1400 K. The DFT code then cooled it on r²SCAN+rVV10's own forces, from 1200 to 300 K at 14 K/ps under 0.3 GPa, at Γ, with large-core PAW datasets, a cutoff of 300 eV, a smearing of 0.15 eV, steps of 10 fs and a loose convergence of the electrons. It then relaxed the atoms and the volume at 0 K, with its usual datasets. One cell's values scatter about the glass's. The load was chosen to bring six trial glasses near their measured densities when a learned potential cooled them. So fast a quench leaves more disorder than a real glass has, and the composition may really crystallise or unmix. The DFT code calculated the cells in r²SCAN+rVV10 at Γ, without spin. A cell counts as relaxed if no force is over 0.15 eV/Å. A learned potential proposes how the ions follow a strain or a field, and directions in which it slides are pinned. That can leave one cell's modulus a fifth too high. The moduli are Voigt's averages, an upper bound. Neighbours are counted within 0.4 Å of the sum of their covalent radii but not across four-membered rings, and their means are over the atoms. The mean bond length averages each kind of bond's median. The formation energy is from the elements' crystals, in the same build and at the same cutoff but on their own k-meshes, with no correction. The electrons' responses are plain r²SCAN's. ε∞ and the Born charges are by perturbation theory, on a shifted 2×2×2 mesh. The spectrum is the DFT code's, of independent electrons on a 2×2×2 mesh, with the empty bands raised by HSE06's shift. Tauc's line is fitted where α is 100,000 to 400,000 per cm. The index is at 1550 nm, from that spectrum alone. The index leaves out the defects' absorption, below the Tauc gap or under 0.25 eV in r²SCAN. From that cut up to the foot of the range of Tauc's fit, or to 0.2 eV above the cut if that is higher, ε₂ is capped by a curve of Tauc's form, (1 − cut/E)², which is scaled to meet the spectrum there, so that ε₂ falls to zero with no step. That shape is a choice. The cut, and the share of ε₂ that the cap keeps, are the whole glass's. A nearly gapless cell's index can be a fifth from the others'. The gap between a cell's HSE06 levels is left out where its gap at Γ in r²SCAN+rVV10 is under 0.25 eV, as such a cell may have a lower state with spin.", "check_against_measurements": "None of these values has been checked against measurements.", "atoms_in_the_cell": {"Sb": 16, "Se": 14, "Te": 70}, "density_g_per_cm3": 5.625, "youngs_modulus_gpa": null, "mean_coordination": 2.48, "mean_bond_length_angstrom": 2.811, "formation_energy_ev_per_atom": 0.054, "refractive_index": 4.796, "tauc_gap_ev": 0.584, "bulk_modulus_gpa": null, "shear_modulus_gpa": null, "hse06_gap_between_levels_at_gamma_ev": null, "failures": ["It gave no response to a field. Its gap in r²SCAN is under 0.25 eV, at Γ or on a 2×2×2 mesh, which is too narrow for a response to a field."], "structure_relaxed_by_dft": {"cubic_cell_side_angstrom": 15.238, "positions_angstrom": {"Sb": [[12.78, 11.303, 1.006], [1.473, 5.133, 13.204], [5.158, 8.809, 5.785], [3.479, 2.072, 5.374], [8.592, 14.355, 13.416], [2.682, 0.128, 2.578], [2.838, 11.473, 11.496], [7.793, 11.115, 4.237], [9.799, 1.339, 6.925], [3.611, 15.207, 12.729], [4.351, 10.365, 1.867], [2.415, 4.348, 9.025], [13.175, 10.308, 6.302], [11.155, 9.94, 9.866], [8.643, 0.674, 1.569], [8.679, 3.603, 13.403]], "Se": [[3.386, 14.702, 5.004], [9.936, 1.375, 14.134], [12.045, 8.295, 13.24], [10.797, 9.724, 7.297], [7.653, 8.613, 5.145], [0.167, 3.813, 10.5], [9.28, 13.565, 0.678], [8.836, 4.786, 5.656], [4.245, 5.236, 5.406], [13.086, 11.697, 9.938], [8.016, 0.373, 10.799], [3.965, 2.373, 2.822], [6.306, 2.196, 5.679], [8.535, 3.957, 9.473]], "Te": [[14.047, 3.982, 7.58], [8.181, 6.037, 1.491], [13.898, 8.807, 2.292], [10.47, 9.925, 15.224], [7.015, 1.032, 7.852], [0.896, 11.502, 4.562], [13.644, 1.298, 1.119], [7.095, 10.482, 1.134], [8.417, 12.185, 6.989], [6.779, 3.942, 0.263], [0.793, 1.253, 10.741], [3.162, 7.639, 10.144], [13.988, 6.767, 8.172], [2.652, 13.026, 14.182], [0.341, 3.24, 1.995], [12.239, 14.031, 14.953], [7.873, 3.925, 3.393], [0.419, 1.954, 4.556], [11.028, 6.002, 5.148], [11.32, 3.686, 9.032], [11.823, 1.507, 10.556], [2.446, 1.905, 14.621], [3.032, 8.885, 14.324], [1.082, 10.202, 2.108], [2.962, 1.587, 8.821], [4.79, 11.388, 4.558], [2.334, 6.39, 2.866], [1.885, 13.338, 7.662], [5.025, 13.975, 1.523], [0.141, 0.308, 7.173], [10.843, 10.669, 3.86], [6.639, 2.161, 11.904], [9.795, 14.38, 5.075], [2.884, 10.254, 8.601], [5.619, 10.496, 8.205], [5.359, 4.6, 7.625], [13.276, 6.682, 11.659], [14.086, 7.681, 5.452], [0.969, 13.33, 10.358], [3.449, 6.235, 14.987], [4.797, 7.701, 2.747], [7.1, 6.185, 12.239], [7.745, 9.867, 12.309], [12.936, 4.222, 13.063], [10.933, 1.025, 3.237], [11.885, 5.098, 0.162], [11.086, 14.798, 8.67], [1.912, 6.612, 5.634], [14.026, 10.663, 13.773], [14.577, 9.918, 8.839], [9.067, 11.849, 10.35], [10.847, 12.916, 12.386], [12.919, 3.982, 4.99], [5.245, 12.904, 11.119], [13.231, 14.175, 6.021], [5.816, 0.634, 14.495], [8.945, 6.314, 8.616], [14.731, 13.421, 13.626], [6.044, 13.465, 7.587], [0.619, 7.77, 12.77], [3.756, 4.927, 11.457], [14.203, 5.783, 1.516], [14.47, 13.516, 3.613], [6.262, 11.827, 13.677], [5.598, 7.134, 8.88], [6.98, 7.992, 14.454], [9.508, 7.208, 11.222], [15.095, 1.301, 13.857], [10.585, 8.37, 2.324], [7.016, 14.46, 3.583]]}}, "notes_on_the_results": {"why_null": "Values of hse06_gap_between_levels_at_gamma_ev that aren't known to be sound are left out. Values of youngs_modulus_gpa, bulk_modulus_gpa and shear_modulus_gpa that aren't known to be sound are left out."}, "run_times": ["melt and quench on a learned NEP in LAMMPS, and an anneal on PET-MAD-S 1.6, of which only 4 hot melts are used here, 6 runs (100 atoms): 1,018 to 1,626 s each on 4 vCPUs (AMD EPYC).", "r²SCAN+rVV10 dynamics in the DFT code, for one of a quench's four stages, 16 runs (100 atoms): 193 to 262 s each on one H100.", "r²SCAN+rVV10 relaxation, 4 runs (100 atoms): 100 to 255 s each on 8 vCPUs (AMD EPYC).", "r²SCAN optical spectrum and HSE06 levels in the DFT code, 4 runs (100 atoms): 182 to 402 s each on 16 vCPUs (AMD EPYC, Intel Xeon).", "r²SCAN+rVV10 elastic constants in the DFT code, with the ions' moves proposed by the learned potential PET-MAD-S 1.6, 4 runs (100 atoms): 241 to 438 s each on 16 vCPUs (AMD EPYC).", "r²SCAN response to a field in the DFT code, 2 runs (100 atoms): 28 to 41 s each on one H100.", "r²SCAN+rVV10 force constants in the DFT code, along moves proposed by the learned potential PET-MAD-S 1.6, 2 runs (100 atoms): 187 to 298 s each on 16 vCPUs (Intel Xeon)."]}